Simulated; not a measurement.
{"formula": "NiPdAu", "space_group": "P4/nmm", "property": "electric field gradients and quadrupole couplings", "method": {"name": "r²SCAN", "program": "our DFT code", "known_error": "These runs use our DFT code's usual PAW data, as the ground state did."}, "notes": ["The gradients are for atoms at rest. Vzz is the tensor's principal value of largest size. A coupling is the size of eQVzz/h, for the isotope's tabulated quadrupole moment Q (Stone, IAEA, INDC(NDS)-0833, 2021).", "Spin–orbit coupling is left out, which can move the gradients at and beside Au. In our tests it moved some heavy elements' by next to nothing, and Bi's in Bi₂Se₃ by over half.", "The gradients are those of the magnetic state, whose order, uneven filling of the orbitals or slight distortion can give a site a gradient or an asymmetry that the structure's symmetry forbids. Where it makes a site's atoms differ, the largest is given. An NQR line leaves out the hyperfine field of that order, which would split it.", "The remaining notes are on the crystal's structure and ground state.", "r²SCAN can give a metal moments that are too large, or that the real one lacks, and can choose the wrong order."], "caution": "Some of these results are doubtful; see the notes after them.", "values": {"sites": {"Ni": {"Vzz_1e21_V_per_m2": 1.34, "asymmetry": 0.0, "isotope": "61Ni", "quadrupole_coupling_size_MHz": 5.24, "highest_NQR_line_MHz": 2.62}, "Pd": {"Vzz_1e21_V_per_m2": 0.27, "asymmetry": 0.0, "isotope": "105Pd", "quadrupole_coupling_size_MHz": 4.33, "highest_NQR_line_MHz": 1.3}, "Au": {"Vzz_1e21_V_per_m2": 2.63, "asymmetry": 0.0, "Vzz_axis": "along c", "isotope": "197Au", "quadrupole_coupling_size_MHz": 34.8, "highest_NQR_line_MHz": 17.4}}}, "structure": {"origin_choice": 2, "cell": {"a": 2.8, "c": 11.014}, "sites": [["Ni", "2c", 0.25, 0.25, 0.061], ["Pd", "2c", 0.25, 0.25, 0.7877], ["Au", "2c", 0.25, 0.25, 0.4001]], "relaxed_in": "r²SCAN", "starting_structure": "a calculated one from the Alexandria database"}, "ground_state": {"method": "r²SCAN", "program": "our DFT code", "energy_above_hull_meV_per_atom": 61, "magnetic_order": "ferromagnetic", "kind_of_order_is_decided_in_this_method": false}, "notes_on_the_results": {"notes": ["By Löwdin's projections in our DFT code, Au's d orbitals hold 9.75 electrons, and dxy + dx²−y² − (dxz + dyz)/2 − dz² is −0.01, with z along the axis of Vzz. These counts move charge from anions to cations, so they compare only between sites with like neighbours, and to about 0.03 electron. A positive imbalance makes Vzz more positive, but uneven p orbitals, which aren't counted, often outweigh it.", "The gradient at Pd is what is left of large parts that cancel. In our repeats of gradients over 0.3 × 10²¹ V/m² that passed our other checks, our DFT code's and VASP's sizes differed by over a quarter at 3 of 36 sites of Pd.", "The gradient at Au is less sure than the known error says. Those of linear gold(I) were 11 to 38% too small, and those of square-planar gold(III) up to 1.9 mm/s off, most of all where the measured one is near zero.", "The gradient at Ni is less sure than the known error says. In our repeats of gradients over 0.3 × 10²¹ V/m² that passed our other checks, our DFT code's and VASP's sizes differed by over a quarter at 17 of 48 sites of Ni, against 4% of the sites of most other elements.", "At Ni and Pd, a coarser mesh of k-points may change the gradient by up to a quarter, or by 0.04 × 10²¹ V/m² where it is small.", "The remaining notes are on the crystal's structure and ground state.", "The magnetic order is undecided, since the lowest states are too close to rank with confidence."]}, "run_times": {"this_property": ["Our DFT code, r²SCAN single point with electric field gradients (6 atoms, 4,410 k-points, spin-polarised): 51 s on 16 vCPUs (Intel Xeon).", "Our DFT code, r²SCAN single point with electric field gradients on a coarser k-mesh as a check (6 atoms, 2,048 k-points, spin-polarised): 80 s on 4 vCPUs (Intel Xeon).", "Our DFT code, r²SCAN single point (6 atoms, 1,296 k-points, spin-polarised): 2.1 min on 4 vCPUs (Intel Xeon).", "Together these used 27 vCPU-minutes."]}}